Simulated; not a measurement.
{"film": "amorphous In–Ga–Zn oxide (In:Ga:Zn = 5:1:3)", "defect": "one H in an oxygen vacancy", "method": "Plane-wave PAW DFT in VASP 6.6.1, with the potentials In_d, Ga_d_GW, Zn, O and H, at 450 eV, in a periodic amorphous cell of about 72 metal atoms, made self-consistent at the one k-point (¼, ¼, ¼). Each run begins with a rough one in PBEsol, which in a charged cell gives a BRMIX warning, as it starts from neutral atoms. Every run is a single point at a structure that r²SCAN relaxed in our DFT code, in a cell that a learned potential had quenched. A defect's structure is a minimum from a search about one site. It needn't be the lowest there, nor its charge the stable one. The cell has one defect for about 100 O, and a uniform background cancels any charge. Its O are matched to the perfect film's by the least movement, which also names any vacant site, and a distance from the defect is from the nearest of that site and its H. r²SCAN and LAK are meta-GGAs, and HSE06 is a screened hybrid. A shift is a core electron's binding energy, as XPS sees it, less its element's mean in the perfect cell. An initial-state shift has no hole, and is that of the depth of r²SCAN's 1s level, for the metals too. A shift with the hole comes from the cost in total energy of taking an electron from one atom's O 1s, In 3d, Ga 2p or Zn 2p shell and out of the cell, while the valence electrons relax, without spin, and the atoms and the other core electrons are held. That cost less the 1s level's depth is set against its mean over eight O, or two atoms of that metal, drawn at random from the perfect cell, and the difference is added to the initial-state shift. A defect's cell is aligned with the perfect one on the levels of the half of the atoms that lie furthest from the defect. The atoms described are any hydroxyl's O, the nearest metal to any H on metal and, where electrons are trapped, the nearby metal or pair of metals whose spheres gain most s electrons in r²SCAN. Beside an H, those must also match the metals that hold the electrons in our DFT code. If that leaves no O or no metal, the most changed one is added, which is that within 4 Å whose 1s level the defect moves most, up or down. In, Ga and Zn count as bonded to O within 2.65, 2.35 and 2.5 Å, and to H within 2.45, 2.2 and 2.25, and H to O within 1.3.", "film's_making": "The film is modelled by 6 cubic, periodic and stoichiometric cells of 168 atoms, with no surface and no hydrogen of their own. A learned potential cooled each from a melt, at 10 K/ps from 1,900 to 700 K, at no pressure. 2 more of this film's cells were dropped for beginning to crystallise. r²SCAN relaxed the cells to zero pressure, though a cube keeps a shear stress of about 1 GPa, and aged them: it put a vacancy (neutral, and +2) or a proton at each O, or a hydride beside each metal atom, relaxed, undid that and relaxed again, and kept any form that was over 0.04 eV lower with no O–O or metal–metal bond. A wider search can still find lower ones. A sputtered or ALD film isn't made so, and its structure may differ.", "known_errors": "An initial-state shift can have the wrong sign beside a defect: in our first 450 or so defects, r²SCAN's hole added 0.4 to 1.0 eV at a hydroxyl, and took 0.3 to 1.0 eV from a metal with trapped electrons, 0.2 ± 0.1 from a hydride's metal and 0.1 ± 0.2 from an O beside a vacancy. Beside a charged defect that was alone, with no free carriers, the shifts would be roughly 0.2 eV higher for each positive charge and lower for each negative one, which can be 100% of them, and that isn't added. The few drawn atoms leave the zero of the shifts with a hole unsure by about 0.04 eV, or 8% of a shift of 0.5 eV. In five defects' cells, a cutoff of 600 eV or four k-points moved r²SCAN's shifts by at most 0.01 eV, or 2% of their mean size. Between gases, such shifts were within about 5% of those of PySCF with all electrons, though each metal had only two or three gases. No larger cell was tried, and no second code has repeated a film.", "lab_check": "Against hydroxyls' measured O 1s shifts in eight crystalline hydroxides and oxyhydroxides, r²SCAN's were 14% (0.16 eV) off on average, mostly too small, which passes our bar of 25%. LAK's and HSE06's were 12% off. In amorphous InGaZnO₄, ZnGa₂O₄ and ZnAl₂O₄, seven separations of O 1s from a metal's line, less the same in that metal's own oxide, were 92% (0.23 eV) off in r²SCAN, which misses that bar, though the sources themselves scatter by 0.1 to 0.3 eV. The shifts of metal–metal bonds in GaSe and InSe had the right sign and were 33% too small, but are too few for a test. No shift at a vacancy or a hydride was checked.", "series": "XPS shifts: single H atoms in oxygen vacancies in amorphous In–Ga–Zn oxide (In:Ga:Zn = 5:1:3)", "cell": {"name": "cell 5, site 83", "atoms_with_no_defect": "In40 Ga8 Zn24 O96", "side_Å": 12.97, "film's_density_g/cm³": 6.31}, "charge": "−1", "hydrogen_is": "H on metal", "metals_about_the_vacant_site_in_the_perfect_film": "InGaZn", "atoms_within_4_Å_of_the_defect_or_described_below,_by_their_numbers_in_this_cell,_xyz_in_Å": "the vacant site: -0.42 0.22 -0.69; H 167: 0.00 0.00 0.00; Zn 48: -0.75 1.55 -0.04; In 10: 1.65 0.09 -1.05; O 160: -2.29 0.77 -1.00; O 126: 1.18 2.18 -0.43; Ga 47: -2.55 -1.00 -1.22; O 91: 2.51 -0.26 0.89; O 98: 1.00 0.59 -2.99; O 158: -1.76 -2.10 0.05; O 95: 1.33 -2.06 -1.23; In 20: 0.16 -2.98 0.34; O 136: -1.75 -1.50 -2.86; O 149: 0.59 -2.08 2.21; O 99: -1.27 2.14 1.84; Zn 68: 2.16 1.84 1.32; Zn 61: 1.69 -0.57 2.60; Zn 69: -0.48 -0.26 -3.96; O 150: -1.82 3.28 -0.75; Zn 63: -0.08 -2.59 -2.56; In 17: -2.91 2.24 -2.35; O 121: -1.41 1.62 -3.88; In 30: 0.50 2.50 -3.55; O 78: 1.58 1.36 3.15; In 39: -5.01 -0.78 -0.25", "about_this_form": ["A wider search in r²SCAN has since found a lower form at this site and charge.", "In r²SCAN this form's highest filled level lies over the conduction edge or within 0.3 eV of it, so in a larger cell the band may take its electrons.", "Its H is bonded as at charge +1, and metals nearby trap the two further electrons. Except in Ga-rich films with no In, such forms nearly always lie over their site's form at +1 in HSE06, even with the Fermi level at the conduction edge."], "atoms": [{"line": "O 1s of atom 160", "is": "the most changed O within 4 Å", "neighbours_(and_how_many_O_each_metal_has)": "Ga at 1.81 Å (3 O), Zn at 1.97 Å (4 O), In at 2.09 Å (6 O)", "from_the_defect_Å": 1.98, "in_the_perfect_film": "Ga at 1.83 Å (4 O), In at 2.07 Å (5 O), In at 2.18 Å (6 O)", "moved_from_there_Å": 1.16, "initial-state_shift_in_r²SCAN_eV": -0.82, "of_which_the_change_from_the_perfect_film_eV": -0.85, "shift_with_the_hole_eV": {"r²SCAN": -0.91, "LAK": -0.96, "HSE06": -0.98}}, {"line": "Zn 2p of atom 48", "is": "the nearest metal to an H on metal", "neighbours": "O at 1.97, 2.04, 2.07 and 2.16 Å; H at 1.73 Å; nearest metal In at 2.99 Å", "from_the_defect_Å": 1.52, "in_the_perfect_film": "O at 1.88, 1.97, 1.98 and 1.99 Å; nearest metal Zn at 3.03 Å", "moved_from_there_Å": 0.42, "initial-state_shift_in_r²SCAN_eV": -0.25, "of_which_the_change_from_the_perfect_film_eV": -0.18, "shift_with_the_hole_eV": {"r²SCAN": -0.51, "LAK": -0.54, "HSE06": -0.55}}, {"line": "In 3d of atom 39", "is": "a metal with a share of the trapped electrons", "neighbours": "O at 2.17, 2.20, 2.25 and 2.36 Å; nearest metal Ga at 2.66 Å", "from_the_defect_Å": 4.73, "in_the_perfect_film": "O at 2.05, 2.07, 2.11, 2.19 and 2.26 Å; nearest metal Zn at 3.26 Å", "moved_from_there_Å": 0.29, "s_electrons_gained_in_r²SCAN": 0.15, "initial-state_shift_in_r²SCAN_eV": 0.18, "of_which_the_change_from_the_perfect_film_eV": 0.32, "shift_with_the_hole_eV": {"r²SCAN": -0.35, "LAK": -0.38, "HSE06": -0.39}}, {"line": "Ga 2p of atom 47", "is": "a metal with a share of the trapped electrons", "neighbours": "O at 1.81, 1.86 and 1.89 Å; nearest metal In at 2.66 Å", "from_the_defect_Å": 2.52, "in_the_perfect_film": "O at 1.79, 1.83, 1.83 and 1.87 Å; nearest metal Zn at 3.07 Å", "moved_from_there_Å": 0.76, "s_electrons_gained_in_r²SCAN": 0.07, "initial-state_shift_in_r²SCAN_eV": -0.16, "of_which_the_change_from_the_perfect_film_eV": 0.27, "shift_with_the_hole_eV": {"r²SCAN": -0.74, "LAK": -0.82, "HSE06": -0.78}}], "other_atoms_within_4_Å": {"columns": "the atom (and its neighbours), its distance from the defect in Å, its initial-state shift in r²SCAN, and the change in that from the perfect film, in eV", "rows": ["In 10 (5 O and 1 H, was 6 O) 1.96 -0.49 -0.04", "O 126 (InGaZn2) 2.51 -0.41 -0.22", "O 91 (In2Zn2) 2.68 -0.61 -0.34", "O 98 (In2Zn, was In2Zn2) 2.73 -0.49 -0.36", "O 158 (InGaZn) 2.74 -0.34 -0.10", "O 95 (In3Zn) 2.74 0.05 0.03", "In 20 (6 O) 3.00 -0.23 0.02", "O 136 (GaZn3) 3.07 0.38 0.04", "O 149 (In2Zn) 3.09 -0.18 -0.10", "O 99 (In2Zn2) 3.09 -0.01 -0.29", "Zn 68 (5 O) 3.13 -0.30 -0.09", "Zn 61 (4 O) 3.15 -0.14 -0.25", "Zn 69 (5 O) 3.31 -0.20 -0.16", "O 150 (In2Zn2) 3.37 -0.38 -0.60", "Zn 63 (4 O) 3.39 0.28 -0.10", "In 17 (6 O) 3.61 -0.77 -0.29", "O 121 (In2Zn2) 3.63 -0.58 -0.27", "In 30 (5 O) 3.77 0.09 0.04", "O 78 (InZn3) 3.78 -0.18 -0.21"]}, "initial-state_shifts_in_r²SCAN_of_the_cell's_95_O": {"mean_change_from_the_perfect_film_of_the_12_within_4_Å_eV": -0.27, "greatest_eV": {"here": 1.0, "at_the_same_sites_in_the_perfect_film": 0.98}, "number_over_+0.8_eV": {"here": 1, "at_the_same_sites_in_the_perfect_film": 2}}, "rough_addition_to_the_shifts_beside_the_defect_if_it_were_alone,_with_no_background_or_free_carriers,_as_a_point_charge_in_the_film's_calculated_static_permittivity_eV": -0.18, "mean_seconds_for_one_hole_on_16_vCPUs,_with_the_last_two_starting_from_r²SCAN's_orbitals": {"the start in PBEsol": 221, "r²SCAN": 369, "LAK": 469, "HSE06": 2250}, "run_times": ["r²SCAN ground state, with core levels and field gradients, in VASP, 2 runs (168 atoms): 488 to 848 s each on 16 vCPUs (AMD EPYC, Intel Xeon).", "single points with a core hole in r²SCAN, then LAK, then HSE06, in VASP, 4 runs (168 atoms): 2,596 to 4,652 s each on 16 vCPUs (AMD EPYC, Intel Xeon).", "LAK ground state, with core levels and field gradients, in VASP (168 atoms): 842 s on 16 vCPUs (AMD EPYC).", "HSE06 ground state, with core levels and field gradients, in VASP (168 atoms): 2,015 s on 16 vCPUs (Intel Xeon)."]}